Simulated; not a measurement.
{"formula": "Ga2Te3", "space_group": "Imm2", "property": "piezoelectric response", "method": {"name": "r²SCAN+rVV10, from the Berry phases and stresses of strained cells, the Born charges and the vibrations at Γ, at 0 K, with the response to a field in r²SCAN", "program": "dft", "known_error": "In our tests of r²SCAN on three crystals like wurtzite, d₃₃ was 2 to 20% from the measured one, and a soft crystal's coefficients, or those whose electrons' and atoms' parts largely cancel, can be much further off."}, "notes": ["The coefficients are the independent ones of one domain, in Voigt's notation, with x along a and y in the plane of a and b. e is for a held strain, and d for a free crystal. Both change sign in the inverted crystal.", "The values leave out spin–orbit coupling.", "The remaining notes are on the crystal's structure and ground state.", "Without spin–orbit coupling, a narrow gap in r²SCAN+rVV10 of a compound of Sb, Te, Hg or Tl can be too wide as well as too narrow."], "values": {"largest_longitudinal_e_C_per_m2": 0.23, "largest_longitudinal_d_pC_per_N": 3.9, "largest_shear_d_pC_per_N": 7.2, "size_of_hydrostatic_d_pC_per_N": 4.7, "largest_longitudinal_g_mV_m_per_N": 37.3, "largest_thickness_coupling_k2_percent": 0.8, "largest_shear_thickness_coupling_k2_percent": 1.2, "largest_clamped_film_e31f_C_per_m2": 0.1, "largest_harvesting_figure_GPa": 0.09, "e_C_per_m2": {"e15": 0.14, "e24": 0.18, "e31": 0.12, "e32": 0.16, "e33": 0.13}, "d_pC_per_N": {"d15": 5.8, "d24": 7.2, "d31": 1.0, "d32": 1.8, "d33": 1.9}, "elastic_constants_GPa": {"C11": 77.3, "C12": 6.2, "C13": 18.2, "C22": 65.0, "C23": 19.4, "C33": 43.7, "C44": 24.3, "C55": 23.6, "C66": 9.2}}, "structure": {"cell": {"a": 4.155, "b": 12.533, "c": 6.013}, "sites": [["Ga", "4d", 0, 0.1613, 0], ["Te", "2a", 0, 0, 0.2603], ["Te", "4d", 0, 0.3439, 0.2208]], "relaxed_in": "r²SCAN+rVV10", "starting_structure": "a calculated one from the Materials Project"}, "ground_state": {"method": "r²SCAN+rVV10", "program": "dft", "energy_above_hull_meV_per_atom": 11, "magnetic_order": "none"}, "notes_on_the_results": {"notes": ["The longitudinal e is largest in size along (x, y, z) = (0.00, 0.74, 0.67), at +0.23 C/m². Of that, −0.40 comes from the electrons with the atoms held, and +0.63 from the atoms' shifts.", "A plate's most nearly longitudinal thickness vibration has a coupling k² of up to 0.8%, with the plate's normal along (x, y, z) = (0.00, 0.68, 0.73). Along it, the static permittivity with the cell held is 11.7, and the stiffness against stretching is 60 GPa. A shear thickness vibration's k² is up to 1.2%, with the normal along b. Its motion is along (x, y, z) = (0.00, 0.00, 1.00), with an e of 0.18 C/m² in size and a stiffness at zero field of 24.3 GPa. The static permittivity along that normal is 11.7.", "In a film that its substrate holds in the plane, the transverse coefficient e₃₁,f, which is the charge on its faces for a stretch in the plane, is up to 0.10 C/m² in size, with the film's normal along c. With that normal, e₃₁,f is +0.10 C/m² for a stretch along (x, y, z) = (0.00, 1.00, 0.00), against +0.07 for one across that. Of the +0.10, −0.41 comes from the electrons with the atoms held, and +0.51 from the atoms' shifts, which follow the vibration at 198 cm⁻¹ (61% Ga and 39% Te, by kinetic energy). The harvesting figure e₃₁,f²/ε is up to 0.09 GPa, with the normal along c, where the film's relative permittivity is 11.8.", "In size, the largest longitudinal d is 3.9 pC/N, along (x, y, z) = (0.00, 0.76, 0.65). The largest voltage coefficient g of a plate with electrodes on its faces, which is d over the free crystal's permittivity, both along its normal, is 37.3 mV m/N, along (x, y, z) = (0.00, 0.76, 0.65). The largest shear coefficient of any cut is 7.2 pC/N in size, with the field along b, and the shear in a plane that contains the field. The hydrostatic coefficient, which is the polarisation that an equal pressure on all sides gives, is 4.7 pC/N in size. For a field along the polar axis, in whichever sense gives the larger result, the least of the three principal strain coefficients is 1.0 pC/N, so the crystal swells in every direction.", "The remaining notes are on the crystal's structure and ground state.", "The crystal lies 11 meV per atom above another structure of this formula, one from the Materials Project in space group Cc."]}, "run_times": {"this_property": ["r²SCAN+rVV10 finite-difference Γ-point phonons with their ground state (5 atoms, 243 k-points): 35 s on 16 vCPUs (AMD EPYC).", "r²SCAN DFPT permittivity and Born charges with their ground state (5 atoms, 243 k-points, further k-points of its own for the field's response): 45 s on 16 vCPUs (AMD EPYC).", "r²SCAN+rVV10 single point with Berry-phase polarisation, 7 runs (5 atoms, 11×11×11 k-mesh): 19 to 25 s each on 16 vCPUs (AMD EPYC), summing to 2.6 min.", "Together these used 63 vCPU-minutes."]}}